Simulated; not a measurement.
{"formula": "BaNd2PtO5", "space_group": "P4/mbm", "property": "second-order optical susceptibility", "method": {"name": "the symmetry of the structure as r²SCAN relaxed it, within 0.03 Å", "program": "our DFT code", "known_error": "It is exact for that structure, but the relaxation can lose a weak distortion, and can't find one that the starting structure's symmetry forbids."}, "notes": ["The values leave out spin–orbit coupling.", "The remaining notes are on the crystal's structure and ground state.", "Nd is calculated as trivalent, with its 4f electrons held in the core, so their moment and levels are left out. Its PAW file is pslibrary's, regenerated with an added f projector that was set by agreement with VASP.", "The gap in r²SCAN is usually too narrow, but the 4f levels that are left out, above all Pr's and Tb's, can really lie inside a wide gap, and make the real one narrower still.", "With spin–orbit coupling a gap in r²SCAN is usually too narrow, so it needn't be nearer the real one than the gap without.", "The ground state's values with spin–orbit coupling are our DFT code's without it, plus the changes that VASP finds in r²SCAN, since our DFT code can't add it with our PAW files that hold 4f electrons in the core."], "caution": "The crystal's structure or ground state is in some doubt; see the notes after the results.", "structure": {"cell": {"a": 6.781, "c": 5.937}, "sites": [["Ba", "2a", 0, 0, 0], ["Nd", "4h", 0.1732, 0.6732, 0.5], ["Pt", "2d", 0, 0.5, 0], ["O", "2b", 0, 0, 0.5], ["O", "8k", 0.3603, 0.8603, 0.2525]], "relaxed_in": "r²SCAN", "starting_structure": "a measured one from the Crystallography Open Database"}, "values": {"powder_d_pm_per_V": 0.0, "largest_d_with_pump_and_harmonic_polarised_alike_pm_per_V": 0.0}, "ground_state": {"method": "r²SCAN", "program": "our DFT code", "energy_above_hull_meV_per_atom": 0, "magnetic_order_without_4f_moments": "none"}, "notes_on_the_results": {"notes": ["It is zero, since the crystal has an inversion centre.", "The remaining notes are on the crystal's structure and ground state.", "The crystal's relaxation began in space group P-4b2 with 18 atoms in the primitive cell, and ended within 0.03 Å of the higher symmetry of space group P4/mbm.", "The ground state's band edges weren't searched for again with spin–orbit coupling, so its gap with that may be too wide."]}}